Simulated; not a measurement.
{"formula": "EuIrGe3", "space_group": "I4mm", "property": "relaxed structure and ground state", "method": {"name": "optB86b-vdW", "program": "VASP 6.6.1", "in_general": "The crystal is relaxed with density functional theory in VASP, a plane-wave PAW code, using optB86b-vdW, a nonlocal van der Waals functional, with spin. DFT starts from a learned potential's guess (PET-MAD or PET-OMat) where that lies near the starting structure, and from the starting structure too where the guess goes far. A few collinear magnetic orders are tried wherever a moment survives, and the relaxation keeps the starting symmetry unless such an order lowers it. All this is at 0 K, for perfectly ordered crystals, without zero-point energy, spin–orbit coupling or a Hubbard U. VASP gives the energies, forces and stresses, and our own optimiser moves the atoms and the cell, with the stress corrected for the finite cutoff."}, "notes": ["Eu's 4f electrons are in the valence. Functionals often place such levels poorly, and we haven't tested optB86b-vdW on them."], "structure": {"cell": {"a": 4.429, "c": 10.034}, "sites": [["Eu", "2a", 0, 0, 0], ["Ir", "2a", 0, 0, 0.3472], ["Ge", "2a", 0, 0, 0.5848], ["Ge", "4b", 0, 0.5, 0.242]], "relaxed_in": "optB86b-vdW", "starting_structure": "a calculated one from the Materials Project", "before_relaxation": {"space_group": "I4mm", "cell": {"a": 4.472, "c": 10.135}, "sites": [["Eu", "2a", 0, 0, 0], ["Ir", "2a", 0, 0, 0.3474], ["Ge", "2a", 0, 0, 0.584], ["Ge", "4b", 0, 0.5, 0.2447]]}}, "values": {"volume_Å3_per_atom": 19.68, "density_g_per_cm3": 9.49, "formation_energy_eV_per_atom": -0.632, "band_gap_eV": 0.0, "magnetic_order": "antiferromagnetic", "net_spin_moment_μB_per_formula_unit": 0.0, "largest_atomic_spin_moment_μB": 6.69}, "notes_on_the_results": {"notes": ["Relaxed EuIrGe₃: space group I4mm, 5 atoms in the primitive cell, 19.68 Å³ per atom, 9.49 g/cm³", "Neighbours: Eu has 12 Ge (4 at 3.25, 4 at 3.29 and 4 at 3.41 Å) and 5 Ir (1 at 3.48 and 4 at 3.49 Å). Ir has 5 Ge (1 at 2.38 and 4 at 2.45 Å) and 5 Eu (1 at 3.48 and 4 at 3.49 Å). Ge1 has 1 Ir at 2.38 Å, 4 Ge at 2.72 Å and 4 Eu at 3.25 Å. Ge2 has 2 Ir at 2.45 Å (129° apart), 2 Ge at 2.72 Å and 4 Eu (2 at 3.29 and 2 at 3.41 Å) [4 more Ge at 3.13 Å].", "Formation energy: −0.632 eV per atom, from bcc Eu (space group Im-3m, antiferromagnetic in optB86b-vdW), fcc Ir (space group Fm-3m) and Ge (space group Fd-3m).", "Magnetism: antiferromagnetic, with no net moment. Spins are opposed in half of the Eu–Eu pairs at 4.43 Å and in half at 5.91 Å. The spins form alternating (101) layers, 4.1 Å apart. The moments within atomic spheres, whose radii are about 0.4 of each atom's shortest bond and so grow with it, are Eu ±6.69 μB.", "This is the lowest state found from four collinear starts. On the structure relaxed from parallel spins, rougher runs with fewer k-points give the states these energies in meV per Eu, by the share of Eu–Eu pairs that are opposed: this order (half at 4.42 Å and half at 5.92 Å), −8.8; none at 4.42 Å and all at 5.92 Å, −4.7; all at 4.42 Å and half at 5.92 Å, −3.6; parallel, 0. With each relaxed and with the full k-points, this state lies 7.3 meV per Eu below parallel spins.", "Band gap (optB86b-vdW): none, so it is a metal. The density of states at the Fermi level, averaged over about 0.1 eV, is 0.51 per eV per atom."]}, "run_times": {"this_calculation": ["VASP, optB86b-vdW single point, 8 runs (spin-polarised): from 44 s (5 atoms, 75 k-points, light settings) to 12 min (10 atoms, 256 k-points) on 16 vCPUs (AMD EPYC), summing to 37 min.", "The learned potential PET-OMat, finite-difference Hessian to precondition DFT's relaxation, 3 runs: from 8 s to 12 s (both of those: 5 atoms) on 4 vCPUs (AMD EPYC), summing to 31 s.", "VASP, optB86b-vdW relaxation, 3 runs (spin-polarised, 4 steps): from 4.6 min (5 atoms, 200 k-points) to 43 min (10 atoms, 256 k-points) on 16 vCPUs (AMD EPYC), summing to 57 min.", "VASP, optB86b-vdW single point with band energies (10 atoms, 256 k-points, bands at 164 k-points, spin-polarised): 30 min on 16 vCPUs (AMD EPYC).", "Together these used 33 vCPU-hours."]}}